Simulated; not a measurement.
{"material": "amorphous Sb₂₂Ge₁₂S₅₃Se₁₃", "nominal_atomic_percent": {"Ge": 12.0, "S": 53.0, "Sb": 22.0, "Se": 13.0}, "how_its_cells_were_made": "A learned potential (a NEP) cooled 6 melts of about 100 atoms (starting temperature 1200 K) at 0.7 K/ps, under 0.3 GPa, and another, PET-MAD, annealed them. VASP, in r²SCAN+rVV10 without spin, then relaxed each glass's atoms and volume at 0 K. The melts were cooled under a load, which was chosen to bring six trial glasses near their measured densities. So fast a quench leaves more disorder than a real glass has, and the composition may really crystallise or unmix.", "cell": "Number 2 of 6. One cell's values scatter about the glass's.", "atoms_in_the_cell": {"Ge": 12, "S": 53, "Sb": 22, "Se": 13}, "structure": {"method": "A learned potential's quench, last relaxed in r²SCAN+rVV10 by our DFT code.", "cubic_cell_side_angstrom": 14.145, "positions_angstrom": {"Ge": [[3.26, 0.48, 3.68], [12.58, 4.65, 3.64], [7.14, 11.25, 8.99], [10.29, 1.81, 13.47], [12.71, 10.76, 3.75], [10.53, 12.53, 13.29], [13.18, 3.98, 0.13], [2.91, 8.48, 7.32], [0.59, 0.82, 6.33], [4.55, 6.82, 3.08], [8.16, 12.95, 6.92], [7.5, 7.58, 1.38]], "S": [[2.38, 6.36, 7.06], [7.09, 9.46, 2.52], [6.7, 3.33, 7.26], [2.96, 5.31, 3.4], [0.47, 10.02, 11.56], [11.82, 11.5, 11.83], [4.07, 2.6, 13.02], [3.15, 9.57, 5.4], [6.84, 1.85, 10.67], [12.33, 12.97, 4.07], [7.65, 7.8, 13.29], [9.36, 6.97, 2.38], [3.22, 1.69, 1.83], [4.99, 11.78, 3.38], [13.35, 5.8, 10.89], [10.81, 9.97, 2.91], [10.12, 3.06, 8.4], [8.44, 0.83, 6.12], [2.0, 1.93, 7.7], [1.65, 13.9, 12.67], [9.48, 0.1, 12.33], [1.91, 12.98, 0.34], [1.1, 4.46, 13.55], [3.51, 8.54, 2.1], [10.59, 3.91, 4.26], [7.96, 9.18, 8.58], [11.3, 10.39, 8.73], [3.89, 11.76, 10.41], [1.2, 1.14, 4.24], [7.25, 5.57, 10.24], [9.32, 3.55, 12.41], [10.79, 8.01, 11.35], [8.71, 12.88, 9.09], [6.02, 5.92, 1.67], [11.44, 5.33, 14.1], [6.04, 12.23, 7.28], [11.67, 6.89, 7.86], [9.31, 11.48, 5.72], [12.7, 10.13, 5.92], [13.55, 3.25, 2.19], [8.97, 11.23, 0.06], [1.38, 1.36, 9.59], [4.93, 8.74, 8.2], [4.59, 5.85, 12.77], [0.59, 12.87, 7.11], [4.08, 3.77, 9.74], [3.03, 12.4, 3.49], [0.36, 10.11, 2.77], [9.77, 1.55, 1.47], [2.39, 10.99, 0.06], [0.24, 7.69, 0.25], [11.81, 13.01, 0.89], [1.43, 9.53, 8.6]], "Sb": [[1.39, 6.65, 4.78], [5.58, 9.4, 5.84], [11.48, 7.55, 1.05], [9.9, 12.16, 2.22], [12.48, 2.56, 8.72], [9.24, 3.9, 2.17], [3.95, 0.32, 11.77], [0.02, 10.16, 0.08], [10.07, 8.91, 7.08], [12.79, 7.99, 9.86], [1.04, 6.56, 12.31], [5.41, 1.57, 0.71], [0.2, 13.26, 9.54], [2.66, 9.51, 10.72], [5.83, 3.96, 11.52], [11.7, 12.38, 6.4], [6.09, 5.56, 8.02], [5.08, 10.28, 1.35], [9.87, 5.42, 9.17], [5.35, 1.9, 8.71], [7.15, 0.79, 3.98], [9.96, 10.22, 10.8]], "Se": [[12.57, 2.14, 12.88], [14.06, 4.62, 5.49], [12.02, 0.2, 9.73], [7.55, 4.08, 13.57], [12.64, 6.99, 3.3], [5.57, 7.77, 12.48], [4.9, 1.01, 5.28], [5.92, 11.16, 11.05], [8.53, 6.16, 7.06], [5.92, 6.94, 5.01], [7.15, 3.32, 3.65], [5.37, 13.41, 13.64], [12.53, 1.65, 6.25]]}}, "density": {"method": "The volume that VASP's r²SCAN+rVV10 gave after the learned potential's quench.", "known_error": "It was about 4% under the measured density in 32 chalcogenide glasses and films.", "g_per_cm3": 3.68}, "thermal_conductivity": {"method": "Calculated by the harmonic theory of Allen and Feldman, in r²SCAN+rVV10 without spin, by our plane-wave PAW DFT code. That relaxed the cell's atoms again at its volume, to 0.003 eV/Å, and found its force constants by perturbation theory, at 300 eV and Γ. They were interpolated to 4×4×4 wavevectors, with the long-ranged forces of the Born charges. A mode's diffusivity sums its couplings to the others by the heat flux, and we gave that sum's delta function a Gaussian's standard deviation of 0.51 meV, which is four spacings of the lower half of the modes. The modes have Bose–Einstein statistics, and the structure is frozen at every temperature. Anharmonicity, the long free paths of sound waves, any electrons' heat and a film's interfaces are left out.", "known_error": "It usually reads low, and it failed its check on changes. For about 35 chalcogenide glasses and films at room temperature, it gave a median of about 0.75 of the measured value, and 0.6 to 1.15 for eight in ten. Most bulk selenides read about 0.7, as did Ge₂Sb₂Te₅, the best-measured film, while one laboratory's films and two Te-rich glasses mostly read high. It followed the changes among bulk Ge–Ga–Se glasses, but among like tellurides it did worse than assuming none. Other temperatures are unchecked, and many such glasses soften or crystallise below 600 K.", "at_300_k_w_per_m_k": 0.165, "along_x_y_and_z_at_300_k_w_per_m_k": [0.163, 0.163, 0.169], "by_temperature_w_per_m_k": {"100 K": 0.14, "150 K": 0.153, "200 K": 0.159, "250 K": 0.163, "300 K": 0.165, "400 K": 0.167, "500 K": 0.168, "600 K": 0.169}}, "dielectric_response": {"method": "Perturbation theory in r²SCAN+rVV10 by our DFT code, on one shifted k-point, with the ions' part from the harmonic modes at Γ. One soft mode can dominate that part in a cell.", "known_error": "These weren't checked against measurements, and defect levels in a quenched cell's gap can inflate them. In 99 chalcogenide cells the electronic constant was a median 6% above that of a method in VASP, and the static one 9%.", "electronic_dielectric_constant": 6.62, "static_dielectric_constant": 15.7, "mean_born_charges_e": {"Ge": 2.8, "S": -1.59, "Sb": 2.95, "Se": -1.09}}, "run_times": ["r²SCAN+rVV10 relaxation, perturbation theory with a field and Allen–Feldman sums in our DFT code (100 atoms): 613 s on 16 vCPUs (AMD EPYC)."]}